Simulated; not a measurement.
{"formula": "NaLiUSe3", "space_group": "C2/m", "property": "magnetic ground state among collinear orders", "method": {"name": "r²SCAN", "program": "dft", "known_error": "On compounds of Ce, Yb and the actinides in our tests, it told rightly whether a magnet has a net moment or is an antiferromagnet in 29 of 41, and gave moments to 30 of 43 that have no magnetic order. Its competing phases and elements may have used any of our builds. Put on one zero, their energies agreed within 0.13 meV per atom in nine of ten, but about one magnetic run in fifty ended in another state."}, "notes": ["The moments are spins alone, and a site's is that within a sphere whose radius is about 0.4 of its atom's shortest bond.", "A label such as Se1 counts that element's sites, in the structure's order.", "The values with spin–orbit coupling rest on a further run, with no atom moved and the spins started along c. All the others leave it out. A small change in an actinide's spin doesn't show that the coupling matters little.", "The polarisation is averaged over about 0.1 eV.", "A partly filled 5f shell has several states in r²SCAN, and a calculation can end in one that is up to 0.1 eV per atom above the lowest, with another gap and another ranking of the magnetic orders.", "The moments on uranium are the spins alone, without the orbital moment, which opposes the spin and is usually as large or larger. The real moments on uranium, and their order, may be quite different, or they may vanish.", "r²SCAN can give a metal moments that are too large, or that the real one lacks, and can choose the wrong order."], "caution": "Some of these results are doubtful; see the notes after them.", "values": {"magnetic_order": "ferromagnetic", "kind_of_order_is_decided_in_this_method": false, "net_moment_μB_per_formula_unit": 2.0, "magnetisation_T": 0.16, "site_moments_μB": {"U": 2.04, "Se1": -0.08, "Se2": -0.08}, "spin_polarisation_at_fermi_level_percent": 100, "whole_band_gap_of_the_insulating_spin_eV": 2.8, "with_spin_orbit": {"sizes_of_spin_moments_μB": {"U": 1.89}, "net_spin_moment_μB_per_formula_unit": 1.89}, "without_it_on_the_same_k_points": {"sizes_of_spin_moments_μB": {"U": 2.04}, "net_spin_moment_μB_per_formula_unit": 2.0}, "list_of_orders": [{"order": "parallel spins", "energy_meV_per_magnetic_atom": 0}, {"order": "spins opposed in none of the U–U pairs at 4.12 Å, none at 4.14 Å and half at 7.12 Å", "energy_meV_per_magnetic_atom": 0.2}, {"order": "spins opposed in none of the U–U pairs at 4.12 Å, all at 4.14 Å and half at 7.12 Å", "energy_meV_per_magnetic_atom": 16.9}, {"order": "spins opposed in none of the U–U pairs at 4.12 Å, all at 4.14 Å and all at 7.12 Å", "energy_meV_per_magnetic_atom": 17.1}, {"order": "spins opposed in all of the U–U pairs at 4.12 Å, all at 4.14 Å and 1/4 at 7.12 Å", "energy_meV_per_magnetic_atom": 81}]}, "structure": {"cell": {"a": 7.198, "b": 12.298, "c": 7.112, "beta": 109.17}, "sites": [["Na", "4g", 0, 0.3368, 0], ["Li", "2a", 0, 0, 0], ["Li", "2d", 0, 0.5, 0.5], ["U", "4h", 0, 0.1683, 0.5], ["Se", "4i", 0.2219, 0, 0.7459], ["Se", "8j", 0.2481, 0.3328, 0.7317]], "relaxed_in": "r²SCAN", "starting_structure": "a calculated one, made by putting other elements into a structure from the Materials Project or the Crystallography Open Database and relaxing it with the learned potential PET-OMat"}, "ground_state": {"method": "r²SCAN", "program": "dft", "energy_above_hull_meV_per_atom": 6}, "notes_on_the_results": {"notes": ["By their coarse meshes of k-points, the list's energies can be several meV off.", "The magnetic order is undecided, since the lowest states are too close to rank with confidence. One of them has opposed spins and no net moment, and the values are for another.", "This is the lowest state found from 14 collinear starts. The list's distances and energies, per U, are from rougher runs with fewer k-points, on the structure relaxed from parallel spins. With the full k-points, and relaxed only where that promised a gain, the best other state lies 0.2 meV per U higher. The list leaves out further states, from +22 up.", "It is a half-metal, with its gap in the minority spin. r²SCAN puts the filled 5f levels of uranium too high and the empty ones too low, which can close a gap, and then makes its magnetic order and spin polarisation unreliable.", "The ground state's bands, in r²SCAN, touch or overlap only slightly, and that functional can close a real gap."]}}